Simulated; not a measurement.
{"formula": "C4H10CdCl4F6N2", "space_group": "C2/c", "property": "Bader charges", "method": {"name": "r²SCAN+rVV10, with Bader's analysis of the density", "program": "our DFT code", "known_error": "In our tests on over 100 crystals, our DFT code's and VASP's mean charges of an element differed by 0.01 e in the median, and by about 0.3 e at most, in perchlorates, where our DFT code's match a calculation with all the electrons."}, "notes": ["Sites are numbered by element in the order of the structure's list, and are given only where an element's atoms differ by 0.05 e or more.", "A Bader charge is not an oxidation state: in a salt it's usually smaller, and in an alloy it also counts how the atoms share the space.", "Our own script averages the atoms' charges, and gives any maximum of the density on a bond between two like atoms of a non-metal or metalloid to those atoms.", "The remaining notes are on the crystal's structure and ground state.", "The gap in r²SCAN+rVV10 is typically 20 to 30% too narrow, by our tests."], "values": {"mean_charges_e": {"N": -1.14, "H": 0.35, "Cd": 1.22, "C": 1.1, "Cl": -0.7, "F": -0.67}, "charges_of_unlike_sites_e": {"H1": 0.13, "H2": 0.13, "H3": 0.49, "H4": 0.5, "H5": 0.5, "C1": 1.88, "C2": 0.32}, "mean_basin_volumes_Å3": {"N": 12.8, "H": 4.0, "Cd": 15.6, "C": 5.6, "Cl": 31.3, "F": 15.2}}, "structure": {"cell": {"a": 24.535, "b": 7.187, "c": 7.309, "beta": 87.7}, "sites": [["N", "8f", 0.1491, 0.2249, 0.4721], ["H", "8f", 0.094, 0.2208, 0.7002], ["H", "8f", 0.103, 0.4422, 0.5934], ["H", "8f", 0.1506, 0.2569, 0.3338], ["H", "8f", 0.1519, 0.0807, 0.482], ["H", "8f", 0.1831, 0.2826, 0.5305], ["Cd", "4c", 0.25, 0.25, 0], ["C", "8f", 0.05, 0.2609, 0.4556], ["C", "8f", 0.0991, 0.2933, 0.5697], ["Cl", "8f", 0.1459, 0.2088, 0.0286], ["Cl", "8f", 0.2374, 0.442, 0.6951], ["F", "8f", 0.004, 0.2997, 0.5518], ["F", "8f", 0.0471, 0.0843, 0.3962], ["F", "8f", 0.0521, 0.3708, 0.3061]], "relaxed_in": "r²SCAN+rVV10", "starting_structure": "a measured one from the Crystallography Open Database"}, "ground_state": {"method": "r²SCAN+rVV10", "program": "our DFT code", "energy_above_hull_meV_per_atom": 91, "magnetic_order": "none"}, "notes_on_the_results": {"notes": ["The remaining notes are on the crystal's structure and ground state.", "Its volume ends 7% smaller than in the measured structure from which it began. The calculation leaves out thermal and zero-point expansion."]}, "run_times": {"this_property": ["Our DFT code, r²SCAN+rVV10 single point with Bader charges (54 atoms, 72 k-points): 41 s on 16 vCPUs (AMD EPYC)."]}}